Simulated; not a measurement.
{"formula": "Sr2HfGeO6", "space_group": "P4/mmm", "property": "band gap under pressure", "method": {"name": "r²SCAN, from cells of slightly less and more volume with the shape and atoms relaxed, at 0 K", "program": "dft", "known_error": "In our tests of r²SCAN on nine mostly stiff crystals without moments, the gap's dE/d ln V was on average 1.0 eV from the measured one and its dE/dP 7 meV per GPa, though a soft crystal's error per GPa can be many times that."}, "notes": ["The slopes leave out spin–orbit coupling, which can change them.", "The remaining notes are on the crystal's structure and ground state.", "The gap in r²SCAN is typically 20 to 30% too narrow, by our tests."], "structure": {"cell": {"a": 4.02, "c": 7.783}, "sites": [["Sr", "2g", 0, 0, 0.2667], ["Hf", "1c", 0.5, 0.5, 0], ["Ge", "1d", 0.5, 0.5, 0.5], ["O", "2e", 0, 0.5, 0.5], ["O", "2f", 0, 0.5, 0], ["O", "2h", 0.5, 0.5, 0.267]], "relaxed_in": "r²SCAN", "starting_structure": "a calculated one from the Alexandria database"}, "values": {"gap_slope_with_pressure_meV_per_GPa": 59.6, "gap_slope_with_log_volume_eV": -10.6, "least_direct_gap_slope_with_log_volume_eV": -8.89, "hydrostatic_bulk_modulus_GPa": 178}, "ground_state": {"method": "r²SCAN", "program": "dft", "energy_above_hull_meV_per_atom": 69, "band_gap_eV": 2.9, "band_gap_with_spin_orbit_eV": 2.89, "magnetic_order": "none"}, "notes_on_the_results": {"notes": ["With 2% less and more volume (steps of 0.02 in ln V), and the shape and atoms relaxed, the pressure changes by +3.71 and −3.40 GPa, which is a bulk modulus of 178 GPa. Each 1% of volume changes a by 0.34% and c by 0.32%.", "The r²SCAN gap changes by +215 meV when squeezed and by −208 meV when stretched, so dE/d ln V is −10.59 eV and dE/dP is 59.6 meV per GPa.", "The least direct gap changes by +179 meV when squeezed and by −177 meV when stretched, so its dE/d ln V is −8.89 eV and its dE/dP is 50.0 meV per GPa."]}, "run_times": {"this_property": ["r²SCAN relaxation in a fixed cell, 5 runs (10 atoms, 294 k-points): from 14 s (1 step) to 25 s (4 steps) on 4 vCPUs (AMD EPYC), summing to 96 s.", "r²SCAN single point with band energies, 3 runs (10 atoms, 64 k-points, bands at 43 k-points): 11 to 12 s each on 4 vCPUs (AMD EPYC), summing to 34 s.", "Together these used 8.7 vCPU-minutes."]}}